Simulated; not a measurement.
{"formula": "Cu2BeSiSe4", "space_group": "I-42m", "property": "Seebeck coefficient against doping and temperature", "of": {"carriers": "holes"}, "method": {"name": "Boltzmann equation at a constant relaxation time, on HSE06's bands with spin–orbit coupling, as our own script fitted them to its levels and r²SCAN's", "program": "The DFT code and BoltzTraP2 26.3.1", "known_error": "In our tests on 16 doped crystals with gaps under 1 eV in r²SCAN, it missed 66 measured coefficients by 20 μV/K in the median, and nine in ten by under 70."}, "notes": ["BoltzTraP2 interpolated the bands from 172 k-points that symmetry leaves distinct, and misses further points near the edges by about 1 meV.", "Each mass is that of one parabolic band with as many holes and the same conductivity or Seebeck coefficient.", "The values without an axis are for grains of all orientations side by side.", "While one sign of carrier conducts, the coefficient depends on how the relaxation time changes with energy, and not on its length. The second set of values has scattering in proportion to the density of states, which in doped crystals missed measurements by more, nearly always falling short, and sometimes had the wrong sign.", "Doping only moves the Fermi level in the static crystal's bands, which is crude at 10²¹ per cm³. Phonon drag and polarons are left out, and whether the crystal can be so doped or so heated isn't calculated.", "The remaining notes are on the crystal's structure and ground state.", "Another structure of this formula, one from our own calculations in space group I-4, lies 34 meV per atom below the crystal.", "r²SCAN puts Cu's and Ag's filled d levels too high, so such a compound's gap is typically 0.6 to 1.1 eV too narrow, and can close."], "caution": "Some of these results are doubtful; see the notes after them.", "values": {"net_doping_per_cm3": [1e+18, 1e+19, 1e+20, 1e+21], "seebeck_coefficient_microvolt_per_K": {"300 K": [438, 257, 132, 48], "600 K": [593, 398, 222, 99], "900 K": [678, 480, 292, 142]}, "seebeck_coefficient_with_scattering_by_density_of_states_microvolt_per_K": {"300 K": [322, 143, 55, 3], "600 K": [463, 270, 117, 19], "900 K": [549, 353, 174, 46]}, "seebeck_coefficient_by_axis_microvolt_per_K": {"a": {"300 K": [430, 251, 134, 51], "600 K": [596, 401, 228, 106], "900 K": [686, 488, 300, 150]}, "c": {"300 K": [454, 269, 126, 40], "600 K": [587, 391, 211, 84], "900 K": [661, 464, 274, 122]}}, "conductivity_over_relaxation_time_1e18_per_ohm_m_s": {"300 K": [0.049, 0.47, 4.1, 34], "600 K": [0.041, 0.41, 3.9, 32], "900 K": [0.036, 0.36, 3.5, 29]}, "conductivity_over_relaxation_time_by_axis_1e18_per_ohm_m_s": {"a": {"300 K": [0.05, 0.46, 3.9, 35], "600 K": [0.04, 0.4, 3.8, 33], "900 K": [0.036, 0.36, 3.5, 31]}, "c": {"300 K": [0.049, 0.49, 4.5, 31], "600 K": [0.042, 0.42, 4.0, 29], "900 K": [0.035, 0.35, 3.4, 25]}}, "undoped_seebeck_coefficient_microvolt_per_K": {"900 K": -269}, "undoped_seebeck_coefficient_with_scattering_by_density_of_states_microvolt_per_K": {"900 K": -452}, "undoped_seebeck_coefficient_by_axis_microvolt_per_K": {"a": {"900 K": -389}, "c": {"900 K": 152}}, "undoped_conductivity_over_relaxation_time_1e18_per_ohm_m_s": {"900 K": 0.00027}, "undoped_conductivity_over_relaxation_time_by_axis_1e18_per_ohm_m_s": {"a": {"900 K": 0.00031}, "c": {"900 K": 0.00018}}, "undoped_carriers_of_each_sign_per_cm3": {"900 K": 2800000000000000.0}, "fermi_level_below_the_valence_band_top_eV": {"300 K": [-0.06, 0.01, 0.1, 0.3], "600 K": [-0.2, -0.07, 0.06, 0.28], "900 K": [-0.37, -0.19, 0.0, 0.24]}, "conductivity_mass_in_electron_masses": {"300 K": [0.57, 0.6, 0.69, 0.84], "600 K": [0.69, 0.69, 0.73, 0.89], "900 K": [0.79, 0.79, 0.81, 0.96]}, "seebeck_mass_in_electron_masses": {"300 K": [0.65, 0.72, 1.1, 1.6], "600 K": [1.1, 1.1, 1.2, 1.8], "900 K": [1.4, 1.4, 1.5, 1.9]}, "highest_power_factor_over_relaxation_time_1e10_W_per_m_K2_s": {"300 K": 8.1, "600 K": 31, "900 K": 59}, "doping_at_that_power_factor_per_cm3": {"300 K": 3e+20, "600 K": 1e+21, "900 K": 1e+21}, "seebeck_coefficient_at_that_power_factor_microvolt_per_K": {"300 K": 89, "600 K": 99, "900 K": 142}, "with_a_coefficient_of_at_least_100_microvolt_per_K": {"highest_power_factor_over_relaxation_time_1e10_W_per_m_K2_s": {"300 K": 8.0, "600 K": 31}, "doping_at_that_power_factor_per_cm3": {"300 K": 2e+20, "600 K": 1e+21}, "seebeck_coefficient_at_that_power_factor_microvolt_per_K": {"300 K": 100, "600 K": 100}}, "gap_of_these_bands_eV": 1.63}, "structure": {"cell": {"a": 5.312, "c": 11.176}, "sites": [["Cu", "4d", 0, 0.5, 0.25], ["Be", "2a", 0, 0, 0], ["Si", "2b", 0, 0, 0.5], ["Se", "8i", 0.247, 0.247, 0.1187]], "relaxed_in": "r²SCAN", "starting_structure": "a calculated one, made by putting other elements into a structure from the Materials Project or the Crystallography Open Database and relaxing it with the learned potential PET-OMat"}, "ground_state": {"method": "r²SCAN", "program": "dft", "energy_above_hull_meV_per_atom": 37, "magnetic_order": "none"}, "notes_on_the_results": {"notes": ["The bands are r²SCAN's, corrected by a fit to HSE06's own levels at 38 k-points. Near the edges the fit misses a point that is left out of it by about 4 meV, on average.", "The bands have a gap of 1.63 eV, against a gap of 0.95 eV in r²SCAN with spin–orbit coupling.", "Within 0.3 eV of their top, the valence bands have maxima at Γ (one valley) and at Γ (one valley, 0.13 eV lower).", "The undoped values hang on the gap, and the coefficient above all on the assumption that electrons and holes have the same relaxation time. At 900 K they hold only for a perfect crystal, since a real one's defects can outnumber so few carriers. At 900 K the coefficient can be tens of μV/K off, since the sums count no state over 18 kT from the Fermi level. At 300 and 600 K the gap is too wide for the sums to give them.", "The highest power factor is sought among the dopings of 10¹⁷ to 10²¹ per cm³ that give the coefficient the carriers' own sign, and leave the Fermi level within 0.5 eV of the gap. At 600 and 900 K it is still rising at one of those limits. At 300 and 600 K its coefficient is under 100 μV/K in size, so the carriers' own conduction of heat would leave a poor thermoelectric."]}, "run_times": {"this_property": ["r²SCAN+SOC single point with band energies, 3 runs (8 atoms, 75 k-points): from 12 s (bands at 30 k-points) to 26 s (bands at 112 k-points) on 16 vCPUs (AMD EPYC), summing to 56 s.", "r²SCAN+SOC single point with band energies, 3 runs (8 atoms, 75 k-points): from 15 s (bands at 3 k-points) to 19 s (bands at 8 k-points) on 4 vCPUs (AMD EPYC), summing to 50 s.", "Gaussian-process model of a hybrid's correction to the bands, 3 runs: 1 to 2 s each on 4 vCPUs (AMD EPYC), summing to 5 s.", "HSE06+SOC single point with band energies, 2 runs (8 atoms, 32 k-points, light settings): 1.7 min (bands at 12 k-points) and 2.1 min (bands at 18 k-points) on 16 vCPUs (AMD EPYC).", "BoltzTraP2, band interpolation and Boltzmann transport (8 atoms, 14 bands, 172 irreducible k-points): 9 s on 4 vCPUs (AMD EPYC).", "BoltzTraP2, band interpolation and search for valleys (8 atoms, 14 bands, 172 irreducible k-points): 4 s on 4 vCPUs (AMD EPYC).", "Together these used 80 vCPU-minutes."]}}